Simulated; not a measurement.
{"material": "amorphous SiO₂/largely crystalline HfO₂ with an oxide layer of 75% Sn and 25% Ga", "family": "dipole layers between amorphous silica and largely crystalline hafnia", "design": {"dopant": "Sn", "codopant": "Ga", "share": 25}, "added_cations_1e14_per_cm2": {"Ga": 1.81, "Sn": 5.44}, "method": "Learned potentials made this structure. NEP89 quenched the two films, and PET-MAD relaxed them, and then, with every mass set to 25 u, melted the middle of the stack at 5000 K, held it at 3200 K for 4.5 ps, cooled it to 1400 K in 9 ps and then to 100 K, and relaxed it. r²SCAN at 500 eV (PAW, Γ point, dipole correction) then relaxed it for up to 12 steps, towards 0.12 eV/Å. Atoms tagged 0 stayed where the potentials put them, and those tagged 2 moved as one body. The undoped stacks' and crystalline oxides' values were calculated beforehand in the DFT code, with the same PAW files. A threshold shift is the vacuum step of a blank, which is the same stack with a layer of HfO₂, less this stack's.", "check_against_measurements": "This method missed its check: for six elements, differences between mean shifts were 0.32 V off, where 0.25 was allowed and predicting no change gives 0.44. That supports a large change's direction, and not its size. The other quantities are unchecked. No measured shift was compared for Ga. No measured shift was compared for Sn.", "limits": "There is no silicon channel, gate metal or fixed charge, and the layer was put at the interface by hand. The potentials have no explicit long-range electrostatics. PET-MAD's energies favour large dipoles more than r²SCAN's do, so it probably exaggerates differences between layers. The slab's free faces can set its gap. The melt's height is fixed by an assumed volume for each oxide, which the added thickness mostly repeats.", "note": "This is one small glass. Its step scatters from glass to glass by 0.6 to 1.2 V, depending on the layer, so only the mean of many is a prediction. A state's shares are as the DFT code divides it among the atoms, and another division would give other shares.", "zero_of_the_shifts": "The blank only adds HfO₂ to HfO₂, which should shift nothing, yet its vacuum step lies 0.26 ± 0.05 V from that of the stack with no layer, for an unknown cause. So the zero of these shifts is unsure by about that much, and those from the blank were mostly more negative than the measured ones.", "threshold_shift_of_all_cells_V": {"mean": 0.114, "standard_error": 0.069, "cells": 120, "mean_from_the_stack_with_no_layer": 0.375}, "r2SCAN": {"vacuum_step_hafnia_less_silica_eV": -1.282, "slab_gap_eV": 3.023, "highest_filled_state_shares": {"O": 0.96, "Si": 0.0, "Hf": 0.04, "Sn": 0.01, "Ga": 0.0}, "lowest_empty_state_shares": {"O": 0.59, "Si": 0.04, "Hf": 0.06, "Sn": 0.31, "Ga": 0.01}, "threshold_shift_V": 0.016, "largest_force_left_eV_per_angstrom": 0.08, "dopants": {"Ga": {"effective_coordination_number": 4.14, "oxygen_bond_angstrom": 1.878, "share_of_its_oxygens_on_Si": 0.0, "share_of_its_oxygens_on_Hf": 0.78}, "Sn": {"effective_coordination_number": 5.1, "oxygen_bond_angstrom": 2.04, "share_of_its_oxygens_on_Si": 0.46, "share_of_its_oxygens_on_Hf": 0.42}}, "Si_O_Si_bridges": 42, "oxygens_on_one_Si": 12, "O_O_bonds": 0}, "structure_from_the_learned_potentials": {"cell_angstrom": [10.5, 10.5, 29.0], "elements": "O O Si O O O O O O Si Si O Si Si Si O O O Si O O O Si O O O Si Si O O Si O O O Si O Si O O Si O O O O O Si O Si O Si Si O O Si Si Si O O O O O Si O O O O Si Si O O O O Hf O O Hf Hf O O Hf O O O Hf O O O O O O O O O Hf O O O Hf Hf O O Hf O Hf O O Hf O Hf O Hf O O O Hf O Hf Hf O O O O O Hf Hf O Hf Hf Hf Hf O O O O O O Hf O O O O Hf O O O O O Sn O O Sn Sn O O O O O O Ga Sn O Ga Sn O O O Sn", "tags": "01111011100000101111101111100001011011100010001001100011011011101101010121122121111122211211222211222111122221212111122222112112111111221122222211111111111111111111111", "positions_angstrom": [[4.499, 5.243, 7.986], [2.059, 2.709, 9.594], [6.044, 4.347, 14.15], [9.992, 8.577, 11.853], [6.506, 9.822, 13.284], [5.368, 9.921, 7.816], [8.873, 4.345, 12.349], [0.853, 8.615, 9.546], [3.943, 4.388, 10.311], [0.792, 3.009, 8.636], [7.914, 2.068, 6.362], [8.447, 5.785, 8.495], [2.76, 0.124, 5.622], [0.438, 2.083, 5.852], [1.355, 7.141, 10.082], [2.792, 8.955, 5.208], [2.391, 7.619, 11.279], [10.433, 6.319, 10.177], [10.03, 9.162, 10.35], [8.819, 8.34, 9.566], [4.679, 8.567, 12.11], [0.823, 3.657, 5.467], [3.855, 8.175, 10.782], [3.301, 2.318, 11.846], [3.323, 3.729, 16.386], [8.173, 1.698, 11.449], [2.716, 3.48, 10.859], [3.788, 9.513, 8.009], [1.086, 4.467, 7.918], [6.609, 2.054, 5.357], [2.963, 7.455, 6.039], [6.801, 3.856, 10.818], [4.731, 3.863, 5.732], [5.822, 1.842, 12.278], [3.874, 5.713, 9.381], [4.02, 1.155, 5.203], [4.375, 2.336, 13.022], [0.383, 6.333, 13.099], [4.672, 6.946, 10.073], [8.201, 5.135, 7.038], [9.337, 1.757, 5.609], [6.716, 5.608, 6.469], [0.14, 2.33, 12.192], [8.079, 3.522, 7.066], [2.84, 0.066, 7.241], [6.01, 0.874, 8.231], [1.768, 4.508, 11.625], [5.057, 2.26, 5.889], [9.622, 5.495, 6.268], [9.796, 1.798, 10.947], [6.727, 2.258, 10.937], [3.342, 8.028, 7.516], [1.396, 0.926, 5.161], [5.08, 5.308, 6.457], [5.192, 8.872, 13.609], [7.549, 5.003, 11.782], [7.493, 1.018, 7.552], [4.275, 1.313, 14.234], [6.12, 1.338, 9.772], [1.676, 6.366, 6.056], [2.342, 6.238, 9.176], [10.281, 7.81, 13.265], [9.981, 2.79, 9.624], [4.261, 6.503, 5.658], [3.689, 9.375, 9.664], [7.837, 6.326, 10.926], [0.707, 5.04, 6.405], [8.883, 6.71, 9.755], [0.707, 1.94, 7.434], [0.716, 3.965, 14.774], [5.08, 1.998, 7.502], [0.799, 8.798, 14.061], [9.106, 4.719, 22.3], [5.268, 9.607, 19.856], [10.016, 0.274, 10.384], [3.854, 2.132, 23.405], [7.354, 2.133, 23.407], [1.812, 1.056, 15.513], [5.603, 6.081, 23.78], [1.582, 4.942, 16.273], [8.954, 10.334, 20.22], [8.486, 5.768, 17.648], [0.716, 3.275, 17.312], [2.125, 8.274, 15.372], [0.35, 8.856, 22.024], [9.107, 3.277, 23.829], [3.854, 8.855, 22.021], [1.622, 2.262, 19.8], [2.166, 10.18, 20.076], [3.858, 6.133, 21.821], [3.849, 3.685, 18.969], [8.226, 8.618, 16.881], [7.348, 8.854, 22.022], [9.099, 9.968, 22.307], [7.352, 6.135, 21.821], [9.1, 0.833, 23.779], [5.468, 2.245, 16.574], [0.394, 3.777, 19.269], [5.602, 9.971, 22.31], [7.359, 3.605, 22.013], [2.103, 3.274, 23.823], [0.21, 0.57, 19.599], [5.574, 2.035, 20.211], [6.754, 9.091, 18.565], [7.417, 7.497, 19.36], [0.355, 6.135, 21.82], [5.607, 4.721, 22.298], [5.603, 0.836, 23.786], [0.351, 7.378, 23.41], [9.491, 2.321, 19.568], [3.853, 7.379, 23.41], [7.216, 0.611, 18.352], [9.098, 8.523, 23.834], [5.691, 5.134, 20.276], [0.044, 1.755, 16.174], [2.837, 7.391, 19.477], [7.57, 5.52, 19.414], [0.353, 2.132, 23.404], [2.102, 6.079, 23.776], [3.857, 3.603, 22.011], [2.102, 0.832, 23.777], [0.35, 0.884, 21.82], [1.96, 4.986, 20.251], [7.496, 1.794, 19.902], [7.349, 7.379, 23.411], [0.785, 5.585, 18.189], [9.708, 7.229, 17.412], [2.102, 9.966, 22.305], [3.443, 9.248, 18.742], [3.877, 5.632, 19.719], [5.171, 8.511, 17.435], [6.716, 0.216, 15.565], [0.037, 0.49, 17.658], [10.418, 7.947, 19.115], [3.86, 0.884, 21.822], [2.102, 8.522, 23.832], [3.664, 1.797, 19.82], [9.278, 4.849, 20.187], [7.35, 0.885, 21.823], [0.355, 3.604, 22.009], [5.6, 8.526, 23.839], [2.106, 4.718, 22.298], [9.103, 6.081, 23.778], [5.605, 3.279, 23.824], [6.983, 3.609, 18.537], [0.643, 6.857, 16.017], [5.849, 5.08, 15.625], [0.255, 4.335, 12.85], [6.098, 7.829, 14.633], [8.674, 2.284, 16.26], [5.243, 3.97, 17.465], [7.278, 1.203, 13.764], [4.923, 5.916, 17.904], [2.342, 9.032, 17.142], [6.57, 5.382, 13.03], [8.977, 0.278, 14.211], [7.038, 3.085, 14.305], [3.141, 6.465, 15.697], [7.169, 1.532, 16.766], [5.029, 6.956, 16.123], [3.89, 8.948, 14.572], [1.039, 6.73, 19.824], [3.536, 1.676, 16.099], [3.67, 0.827, 18.042], [4.591, 3.836, 13.598], [8.893, 7.684, 14.125], [7.91, 9.142, 14.942]]}, "structure_after_r2SCAN": {"cell_angstrom": [10.5, 10.5, 29.0], "elements": "O O Si O O O O O O Si Si O Si Si Si O O O Si O O O Si O O O Si Si O O Si O O O Si O Si O O Si O O O O O Si O Si O Si Si O O Si Si Si O O O O O Si O O O O Si Si O O O O Hf O O Hf Hf O O Hf O O O Hf O O O O O O O O O Hf O O O Hf Hf O O Hf O Hf O O Hf O Hf O Hf O O O Hf O Hf Hf O O O O O Hf Hf O Hf Hf Hf Hf O O O O O O Hf O O O O Hf O O O O O Sn O O Sn Sn O O O O O O Ga Sn O Ga Sn O O O Sn", "tags": "01111011100000101111101111100001011011100010001001100011011011101101010121122121111122211211222211222111122221212111122222112112111111221122222211111111111111111111111", "positions_angstrom": [[4.499, 5.243, 7.986], [2.06, 2.701, 9.584], [6.03, 4.36, 14.078], [10.005, 8.575, 11.788], [6.5, 9.845, 13.216], [5.368, 9.921, 7.816], [8.86, 4.347, 12.314], [0.866, 8.607, 9.488], [3.952, 4.378, 10.309], [0.792, 3.009, 8.636], [7.914, 2.068, 6.362], [8.447, 5.785, 8.495], [2.76, 0.124, 5.622], [0.438, 2.083, 5.852], [1.356, 7.139, 10.052], [2.792, 8.955, 5.208], [2.383, 7.623, 11.25], [10.433, 6.324, 10.157], [10.047, 9.167, 10.29], [8.833, 8.35, 9.512], [4.688, 8.565, 12.059], [0.823, 3.657, 5.467], [3.848, 8.176, 10.752], [3.31, 2.286, 11.81], [3.343, 3.751, 16.292], [8.182, 1.693, 11.402], [2.726, 3.463, 10.847], [3.788, 9.513, 8.009], [1.086, 4.467, 7.918], [6.609, 2.054, 5.357], [2.963, 7.455, 6.039], [6.823, 3.862, 10.753], [4.731, 3.863, 5.732], [5.845, 1.859, 12.233], [3.872, 5.7, 9.378], [4.02, 1.155, 5.203], [4.394, 2.323, 12.972], [0.391, 6.335, 13.042], [4.662, 6.941, 10.058], [8.201, 5.135, 7.038], [9.337, 1.757, 5.609], [6.716, 5.608, 6.469], [0.13, 2.328, 12.17], [8.079, 3.522, 7.066], [2.84, 0.066, 7.241], [6.01, 0.874, 8.231], [1.782, 4.489, 11.62], [5.057, 2.26, 5.889], [9.622, 5.495, 6.268], [9.803, 1.792, 10.917], [6.745, 2.267, 10.895], [3.342, 8.028, 7.516], [1.396, 0.926, 5.161], [5.08, 5.308, 6.457], [5.201, 8.883, 13.543], [7.547, 5.012, 11.728], [7.493, 1.018, 7.552], [4.334, 1.295, 14.184], [6.112, 1.331, 9.766], [1.676, 6.366, 6.056], [2.341, 6.217, 9.168], [10.274, 7.808, 13.202], [9.979, 2.801, 9.612], [4.261, 6.503, 5.658], [3.675, 9.385, 9.654], [7.847, 6.352, 10.905], [0.707, 5.04, 6.405], [8.89, 6.725, 9.73], [0.707, 1.94, 7.434], [0.701, 3.945, 14.724], [5.08, 1.998, 7.502], [0.76, 8.818, 14.012], [9.147, 4.809, 22.199], [5.266, 9.679, 19.705], [10.038, 0.278, 10.339], [3.895, 2.222, 23.304], [7.395, 2.223, 23.306], [1.839, 1.105, 15.382], [5.644, 6.171, 23.679], [1.593, 4.968, 16.185], [9.001, 10.42, 20.124], [8.518, 5.816, 17.552], [0.753, 3.328, 17.241], [2.126, 8.282, 15.274], [0.391, 8.945, 21.923], [9.148, 3.366, 23.728], [3.895, 8.944, 21.92], [1.668, 2.336, 19.71], [2.207, 10.247, 19.971], [3.899, 6.223, 21.72], [3.871, 3.738, 18.88], [8.236, 8.637, 16.769], [7.389, 8.943, 21.921], [9.14, 10.057, 22.206], [7.393, 6.224, 21.72], [9.14, 0.923, 23.678], [5.489, 2.261, 16.53], [0.43, 3.845, 19.192], [5.643, 10.061, 22.209], [7.4, 3.694, 21.912], [2.144, 3.364, 23.722], [0.255, 0.647, 19.497], [5.617, 2.074, 20.06], [6.745, 9.138, 18.415], [7.362, 7.549, 19.236], [0.395, 6.225, 21.719], [5.648, 4.811, 22.197], [5.644, 0.926, 23.685], [0.392, 7.468, 23.309], [9.526, 2.398, 19.469], [3.894, 7.469, 23.309], [7.29, 0.646, 18.257], [9.139, 8.612, 23.733], [5.717, 5.199, 20.178], [0.098, 1.844, 16.065], [2.856, 7.448, 19.359], [7.593, 5.577, 19.308], [0.393, 2.221, 23.302], [2.143, 6.169, 23.675], [3.897, 3.693, 21.91], [2.143, 0.922, 23.676], [0.391, 0.974, 21.719], [1.99, 5.053, 20.154], [7.55, 1.841, 19.798], [7.39, 7.468, 23.31], [0.814, 5.641, 18.094], [9.73, 7.268, 17.295], [2.143, 10.056, 22.204], [3.449, 9.295, 18.612], [3.906, 5.689, 19.618], [5.149, 8.556, 17.303], [6.739, 0.232, 15.503], [0.083, 0.586, 17.557], [10.413, 7.985, 19.004], [3.901, 0.974, 21.721], [2.143, 8.612, 23.731], [3.701, 1.837, 19.714], [9.31, 4.941, 20.09], [7.391, 0.974, 21.722], [0.395, 3.694, 21.908], [5.64, 8.615, 23.738], [2.147, 4.808, 22.197], [9.144, 6.171, 23.677], [5.646, 3.368, 23.724], [7.018, 3.672, 18.425], [0.649, 6.852, 15.903], [5.845, 5.106, 15.539], [0.242, 4.335, 12.803], [6.105, 7.839, 14.552], [8.699, 2.297, 16.097], [5.262, 4.0, 17.381], [7.288, 1.225, 13.716], [4.951, 5.957, 17.808], [2.316, 9.051, 17.032], [6.543, 5.388, 12.949], [8.972, 0.266, 14.076], [7.024, 3.104, 14.236], [3.148, 6.477, 15.599], [7.205, 1.579, 16.682], [5.025, 6.973, 16.027], [3.894, 8.952, 14.498], [1.057, 6.788, 19.707], [3.555, 1.711, 16.012], [3.658, 0.864, 17.929], [4.579, 3.828, 13.542], [8.875, 7.672, 14.033], [7.912, 9.154, 14.828]]}, "run_times": ["melt and quench of 2 cells with the learned potential PET-MAD, 64 runs (167 atoms): 2,105 to 6,058 s each on 4 vCPUs (AMD EPYC, Intel Xeon).", "r²SCAN relaxation, 128 runs (167 atoms): 113 to 1,350 s each on 16 vCPUs (AMD EPYC, Intel Xeon).", "HSE06 single point, 4 runs (167 atoms): 551 to 1,048 s each on 16 vCPUs (Intel Xeon)."]}